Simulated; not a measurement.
{"formula": "Ba3Sc2O5Te", "space_group": "P4/mmm", "property": "effective masses", "method": {"name": "r²SCAN without spin–orbit coupling or phonons, as the bare bands' conductivity masses, averaged over each edge's carriers at 300 K", "program": "The DFT code and BoltzTraP2 26.3.1", "known_error": "In our tests against HSE06 with spin–orbit coupling, r²SCAN's mean masses were 8% off for the electrons of 12 semiconductors and 13% off for the holes of nine, which were mostly too light."}, "notes": ["A carrier's mass is the harmonic mean over directions.", "The distance to the next band is the least at one k-point, among the states within 0.1 eV of the edge.", "Spin–orbit coupling on its heavy atoms can change the masses markedly.", "Values are capped at 50 mₑ. A heavier mass is only rough, and the interpolation's noise can make it far too light.", "The remaining notes are on the crystal's structure and ground state.", "The gap in r²SCAN is typically 20 to 30% too narrow, by our tests.", "With spin–orbit coupling a gap in r²SCAN is usually too narrow, so it needn't be nearer the real one than the gap without."], "values": {"electron_mass_mₑ": 0.61, "electron_masses_by_direction_mₑ": {"in the ab plane": 0.82, "along c": 0.4}, "electron_density_of_states_mass_mₑ": 0.96, "effective_density_of_conduction_states_at_300_K_per_cm3": 2.4e+19, "conduction_bottom_at": "M", "distance_to_the_next_conduction_band_eV": 0.58, "hole_mass_mₑ": 0.79, "hole_masses_by_direction_mₑ": {"in the ab plane": 0.53, "along c": "over 50"}, "hole_density_of_states_mass_mₑ": 5.1, "effective_density_of_valence_states_at_300_K_per_cm3": 2.9e+20, "valence_top_at": "Γ", "distance_to_the_next_valence_band_eV": 0.0}, "structure": {"cell": {"a": 4.211, "c": 11.828}, "sites": [["Ba", "1a", 0, 0, 0], ["Ba", "2g", 0, 0, 0.3321], ["Sc", "2h", 0.5, 0.5, 0.1663], ["O", "1c", 0.5, 0.5, 0], ["O", "4i", 0, 0.5, 0.1886], ["Te", "1d", 0.5, 0.5, 0.5]], "relaxed_in": "r²SCAN", "starting_structure": "a calculated one, made by putting other elements into a structure from the Materials Project or the Crystallography Open Database and relaxing it with the learned potential PET-OMat"}, "ground_state": {"method": "r²SCAN", "program": "dft", "energy_above_hull_meV_per_atom": 0, "magnetic_order": "none"}, "notes_on_the_results": {"notes": ["The conduction band comes within 0.02 eV of its bottom at Γ too.", "Holes, whose edge lies at Γ: 0.53 mₑ in the ab plane and 120 along c, with a harmonic mean of 0.79. Their density-of-states mass, with all bands and valleys, is 5.06 mₑ. Two bands meet at the edge."]}, "run_times": {"this_property": ["r²SCAN single point with band energies, 2 runs (11 atoms, 50 k-points): 9 s (bands at 1 k-point) and 11 s (bands at 40 k-points) on 4 vCPUs (AMD EPYC).", "r²SCAN single point with band energies, 5 runs (11 atoms, 50 k-points): from 9 s (bands at 163 k-points) to 29 s (bands at 320 k-points) on 16 vCPUs (AMD EPYC), summing to 79 s.", "BoltzTraP2, band interpolation and Boltzmann transport (11 atoms, 3 bands, 671 irreducible k-points): 16 s on 4 vCPUs (AMD EPYC).", "Together these used 23 vCPU-minutes."]}}